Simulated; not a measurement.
{"step": "CH2CH* + O* → C2H2* + OH*", "face": "Mo(321)", "about": "Part of a network of reactions for the thermal atomic layer deposition of Mo on itself. The slab was cut from the crystal at rev-vdW-DF2's lattice (a = 3.149 Å), and is 8.2 Å thick, with its lowest 45% of atoms held. It has narrow (110) terraces, between close-packed steps. In rev-vdW-DF2's tests of this slab with Cl, CO and an adatom, a finer k-mesh than the energies' moved an energy of adsorption by up to 0.02 eV (0.9%), a wider cell (where the site was the same) by 0.010 eV (0.5%), and more held layers by 0.007 eV (0.4%), where the percentages are of those energies' mean size.", "method": "Plane-wave PAW DFT in our DFT code. rev-vdW-DF2 made the structures and vibrations, from starts that learned potentials proposed, and r²SCAN+rVV10, optB88-vdW and RPBE are single points on those structures. optB88-vdW is close kin to rev-vdW-DF2, so their agreement shows little, and RPBE has no dispersion, so it binds large fragments too weakly. A star marks what is adsorbed. Each fragment is alone in its cell on a clean face, where a film that grows is crowded and rough. Energies are electronic, with no zero-point energy unless they say so. The slab is Mo66, with its lowest 30 atoms held, in a cell of 1.11 nm² by 25 Å, with a dipole correction. Its k-mesh is 2×2 shifted for structures and 3×3 for energies, which are extrapolated from a Gaussian smearing of 0.2 eV. Each energy had a search for lower electronic states. rev-vdW-DF2's also tested for a magnet, and the other methods have spin only where it found one. Wavenumbers are with the slab held still, so by the reduced mass the stretch of a bond to one of its atoms is too low, by up to about half where that atom is much the lighter. Reactants and products are each at their lowest found, and apart, from runs that aren't among those timed here. Atoms count as bonded within 1.22 times the sum of their covalent radii plus 0.1 Å, and hollows of different stacking aren't told apart.", "search": "The learned potential PET-MAD began 18 scans and 40 guesses with the bonds half made, and refined the lowest, which it also tried at 24 other places. Another learned potential climbed from 32 copies of the lowest tops. DFT tried 3 of the lowest paths, and a lower one may exist. Moves between sites and conformers are taken to be faster than the step. One calculator jumped between all these structures, which is the likely cause of any warning on its trajectory's energy.", "known_errors": ["Against 15 barriers of small molecules on Ru, Rh, Ir and NiAl, derived from measurements (three are those of functionals that match molecular beams, one of them RPBE), the mean absolute error was 0.41 eV (46% of the mean size) in rev-vdW-DF2, 0.50 (55%) in r²SCAN+rVV10, 0.35 (39%) in optB88-vdW and 0.16 (18%) in RPBE. On average rev-vdW-DF2 put the 7 from the gas 0.56 eV (77%) too low, the 5 splittings on the surface 0.29 eV (31%) too low and the 3 recombinations 0.28 eV (22%) too high. In rev-vdW-DF2, 29 differences between them of over 0.2 eV (0.87 on average) were 58% off, and 86% had the right sign. So rev-vdW-DF2 missed our pass mark (0.2 eV and 25%, with differences under 50% off and 85% right in sign). RPBE met it. Trends between faces are barely tested. No measured case had a halogen, a precursor or a large ligand, or was on Mo or a silicide.", "A random 162 steps were searched again on PET-MAD alone, about three times as hard and from another seed. In rev-vdW-DF2 its top was over 0.1 eV lower (about 14% of a typical barrier) in 24, and that much higher in 11. Only 10 of the lower ones were converged saddles that lead to the products, and those were at most 0.5 eV lower.", "As a test of the program alone, VASP made r²SCAN+rVV10 single points on the same structures for 1099 steps of smaller fragments without spin. Its barriers differed from our DFT code's by a mean 0.004 eV (0.6% of their mean size), and by at most 0.03."], "outcome": "The top is a saddle that was converged on DFT's forces, with a negative curvature along its mode. DFT relaxations from its two sides gave the structures before and after it. Those could stop at 0.05 eV/Å, so either may be a shelf and no true minimum.", "top_above_the_reactants_eV": {"rev-vdW-DF2": 1.24, "r²SCAN+rVV10": 1.39, "optB88-vdW": 1.26, "RPBE": 1.2, "range": "0.19 eV, 15% of their mean size (0.15 eV without RPBE)"}, "reaction_energy_eV": {"rev-vdW-DF2": -0.14, "r²SCAN+rVV10": -0.17, "optB88-vdW": -0.19, "RPBE": -0.46, "range": "0.32 eV, 133% of their mean size (0.05 eV without RPBE)", "signs": "agree"}, "rates": {"about": "By transition-state theory, at kT/h over the highest in free energy of the top and the two sides, with no tunnelling, diffusion or count of equivalent paths. Where two fragments meet, a constant is per site, and is to be multiplied by both coverages. The adsorbate's atoms vibrate harmonically on a rigid slab, with imaginary modes and those under 50 cm⁻¹ raised to that, which understates the entropy of what is loosely bound.", "°C": [200, 300, 400], "forward": {"rev-vdW-DF2_zero_point_change_to_the_top_eV": -0.12, "rev-vdW-DF2_prefactor_over_the_top_at_300_°C_per_s": "1.2e+13", "log10_rate_constant_per_s": {"rev-vdW-DF2": [1.1, 3.2, 4.8], "r²SCAN+rVV10": [-0.5, 2.0, 3.7], "optB88-vdW": [0.9, 3.1, 4.6], "RPBE": [1.6, 3.7, 5.1], "range": [2.1, 1.7, 1.4], "range_without_RPBE": [1.6, 1.2, 1.1]}}, "backward": {"rev-vdW-DF2_zero_point_change_to_the_top_eV": -0.16, "rev-vdW-DF2_prefactor_over_the_top_at_300_°C_per_s": "3.6e+12", "log10_rate_constant_per_s": {"rev-vdW-DF2": [-0.5, 1.8, 3.5], "r²SCAN+rVV10": [-2.4, 0.2, 2.1], "optB88-vdW": [-1.2, 1.2, 2.9], "RPBE": [-3.4, -0.6, 1.4], "range": [2.9, 2.4, 2.1], "range_without_RPBE": [1.9, 1.6, 1.4]}}}, "in_rev-vdW-DF2": {"apart": {"CH2CH*": "C to 3 Mo (×2); H to 1 Mo (×2)", "O*": "O to 3 Mo", "C2H2*": "C to 3 Mo (×2)", "OH*": "O to 2 Mo"}, "along_the_path": {"before": {"eV_against_the_top_on_the_structures_mesh": -0.71, "parting_C3–H4_Å": 1.18, "forming_H4–O6_Å": 2.46, "bonded": "C to 3 Mo (×2); H to 1 Mo; O to 2 Mo"}, "top": {"eV_against_the_top_on_the_structures_mesh": 0.0, "parting_C3–H4_Å": 1.35, "forming_H4–O6_Å": 1.34, "bonded": "C to 3 Mo (×2); O to 2 Mo"}, "after": {"eV_against_the_top_on_the_structures_mesh": -1.08, "parting_C3–H4_Å": 3.01, "forming_H4–O6_Å": 0.97, "bonded": "C to 4 Mo; C to 3 Mo; O to 2 Mo"}}, "at_the_top": {"bonds_to_the_slab_Å": {"C1–Mo(s)": [2.17, 2.22, 2.53], "C3–Mo(s)": [2.29, 2.31, 2.39], "O6–Mo(s)": [1.94, 2.09]}, "own_bonds_Å": {"C1–H2": 1.1, "C1–C3": 1.51, "C3–H4": 1.35, "C3–H5": 1.11}, "bader_charge_e": -1.95, "bader_charges_e": {"C1": -0.6, "H2": 0.04, "C3": -0.75, "H4": 0.37, "H5": 0.05, "O6": -1.06}, "work_function_eV": {"clean": 4.45, "with_it": 4.49}, "d_band_centre_of_the_bonded_atoms_when_clean_eV": -0.2, "largest_move_of_a_slab_atom_Å": 0.15, "wavenumbers_cm-1": "1428i 231 251 304 357 377 494 527 564 615 671 866 924 1071 1133 1168 2850 2950", "structure_Å": "C1 0.00 0.00 0.54; H2 0.41 -0.37 1.49; C3 -0.82 1.27 0.57; H4 -1.89 0.59 1.02; H5 -0.78 1.89 1.49; O6 -2.67 -0.41 1.44; Mo(s) 0.14 -1.02 -1.42; Mo(s) 1.09 1.42 -0.69; Mo(s) -1.79 -1.74 0.09; Mo(s) -1.90 0.92 -1.44; Mo(s) -0.89 3.29 -0.69; Mo(s) -3.98 0.08 0.10"}}, "run_times": ["a search for a fragment's poses with the learned potential PET-MAD (71 atoms): 157 s on 16 vCPUs (Intel Xeon).", "a search for a step's saddles with the learned potential PET-MAD (72 atoms): 1,259 s on 16 vCPUs (AMD EPYC).", "rev-vdW-DF2 search for a saddle and its ends in our DFT code, with the learned potential PET-MAD choosing the steps, 2 runs (72 atoms): 911 to 8,797 s each on 16 vCPUs (Intel Xeon).", "rev-vdW-DF2 relaxation of a slab in our DFT code (66 atoms): 29 s on 16 vCPUs (AMD EPYC).", "rev-vdW-DF2 single point on a slab in our DFT code, with a search for lower electronic states, 3 runs (66 to 72 atoms): 16 to 619 s each on 16 vCPUs (AMD EPYC, Intel Xeon).", "r²SCAN+rVV10 single point on a slab in our DFT code, with a search for lower electronic states, 2 runs (66 to 72 atoms): 117 to 542 s each on 16 vCPUs (AMD EPYC, Intel Xeon).", "optB88-vdW single point on a slab in our DFT code, with a search for lower electronic states, 2 runs (66 to 72 atoms): 36 to 173 s each on 16 vCPUs (AMD EPYC, Intel Xeon).", "RPBE single point on a slab in our DFT code, with a search for lower electronic states, 2 runs (66 to 72 atoms): 34 to 192 s each on 16 vCPUs (AMD EPYC, Intel Xeon).", "searches for saddles and their ends with a learned potential, and not DFT (72 atoms): 19 s on one shared H100.", "rev-vdW-DF2 force constants of an adsorbate by finite differences in our DFT code (72 atoms): 1,252 s on 16 vCPUs (Intel Xeon)."]}